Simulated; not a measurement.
{"formula": "SrZrO3", "space_group": "Pnma", "property": "point defect", "of": {"defect": "interstitial Sr"}, "method": {"name": "r²SCAN supercell at one k-point, searched from several starting structures in PBEsol, relaxed in VASP, given its energies by single points in our DFT code, corrected for its size, and set against HSE06's band edges, with VASP's changes of energy in a larger supercell of 200 atoms", "program": "VASP 6.6.1 for the supercells' structures, with our DFT code for their energies, our DFT code for the band edges and the permittivity, and pydefect 0.10.1 for the correction", "known_error": "This sort of defect wasn't checked systematically, but donors' levels deeper than 0.1 eV were 0.4 eV from measured ones on average, and anion vacancies' 0.6 eV; formation energies were 0.5 eV off for Schottky and Frenkel pairs, nearly all in halides, and a like calculation of neutral oxygen vacancies was 0.8 eV off; those tests had no larger supercell. All those tests but the oxygen vacancies' had VASP's energies for the supercells, and not our DFT code's. The cells weren't relaxed again in our DFT code, which would usually change the energies only slightly."}, "notes": ["Charges from +2 to 0 were calculated, in a supercell of 80 atoms whose images lie 11.6 Å apart. There, at one mean-value k-point, away from Γ, VASP relaxed 19 defect structures with PBEsol, and then, with r²SCAN, the best at each charge that the defect held. A relaxation stops, often at its first step in the second functional, once it is predicted to gain under 4 meV more in the first or 8 meV in the second, and that gain is counted. One that runs out of steps may have up to 50 meV left. The size correction (after Kumagai and Oba) uses a static permittivity of 33 to 38 by axis.", "Only its likeliest places were calculated, so a lower one may have been missed. Only the nearest neighbours are listed, so longer bonds may be left out. HSE06 often makes so wide a gap too narrow, by a few tenths of an eV or, in the widest, by over 2 eV, so levels may lie further from one edge or both than is given, and one just inside the true gap may be missed. The edges' error also passes into the formation energies of charged states, and of those with a shallow or localised carrier.", "The remaining notes are on the crystal's structure and ground state.", "The gap in r²SCAN is typically 20 to 30% too narrow, by our tests."], "caution": "Some of these results are doubtful; see the notes after them.", "structure": {"cell": {"a": 5.839, "b": 8.209, "c": 5.794}, "sites": [["Sr", "4c", 0.0303, 0.25, 0.4933], ["Zr", "4a", 0, 0, 0], ["O", "4c", 0.4814, 0.25, 0.5744], ["O", "8d", 0.2147, 0.5393, 0.7145]], "relaxed_in": "r²SCAN", "starting_structure": "a measured one from the Crystallography Open Database"}, "values": {"host_band_gap_eV": 5.31, "stable_charges": [2, 1], "further_charges_may_be_stable": true, "transition_levels": [{"charges": "+2/+1", "above_valence_band_eV": null, "below_conduction_band_eV": null}], "formation_energy_with_fermi_level_at_valence_band_top_eV": {"+2": -3.87, "+1": null}, "formation_energy_with_fermi_level_in_mid_gap_eV": 1.44, "growth_for_these_energies": {"favours_the_defect": "most", "chemical_potentials_from_elements_at_0_K_eV": {"Sr": 0.0}, "in_equilibrium_with": ["elemental Sr"]}, "opposite_growth": {"chemical_potentials_from_elements_at_0_K_eV": {"Sr": -5.61}, "in_equilibrium_with": ["O₂ gas at 1000 K and 1 bar", "solid Sr₂Zr₇O₁₆ from the Materials Project"], "adds_to_formation_energy_eV": 5.61}, "unpaired_electrons": {"+2": 0, "+1": 1}}, "ground_state": {"method": "r²SCAN", "program": "our DFT code", "energy_above_hull_meV_per_atom": 0, "magnetic_order": "none"}, "notes_on_the_results": {"notes": ["Aligned by the mean electrostatic potential, HSE06's valence-band top lies 0.74 eV below r²SCAN's, and its conduction-band bottom 0.29 eV above r²SCAN's, whose gap is 4.28 eV with the supercell's settings. Unless it is said below, a deep level stays put while those edges move, so its depth changes by that edge's shift.", "The formation energies and levels are from single points in our DFT code with r²SCAN, at the same k-point, on the structures that VASP relaxed: the perfect cell's and the defect's at charges of +2, +1 and 0, and also as the trapped electron distorts it. The elements' energies are our DFT code's too, as the chemical potentials are. The structures, the spins, the orbitals that decide which states count, the band masses, the changes in the larger supercell and the relaxation that follows a capture are VASP's. So are r²SCAN's own gap and band edges above.", "With r²SCAN, VASP also relaxed the states that are stable or nearly so in a larger supercell, of 200 atoms whose images lie 15.4 Å apart, and corrected them likewise. That changed their energies by −0.07 eV at +2, −0.04 eV at +1 and −0.06 eV at +1 with the electron trapped. The results include those changes, while the structures, the relaxation that follows a capture and any other state's energy are the first cell's. Counting from the valence-band top, the first cell alone gave (+2/+1) at 4.86 eV; (+1/0) not settled. Not all of that is settled.", "It isn't known whether the defect can turn negative.", "At a charge of +2, it has 6 O at 2.31 to 2.61 Å and 1 Sr at 2.59 Å, and one Sr atom has moved 1.2 Å away from it. At a charge of +1 the defect has the localised electron. 39% of its orbital is on one Zr, with 26% in all on three more Zr and 10% on one Sr, up to 5.7 Å away. The first Zr's 6 bonds to O, of 2.03 to 2.23 Å, lengthen by between 0.02 and 0.07 Å.", "The following capture's numbers are only for information, and aren't settled, since the energy of one of its two charges isn't. At a charge of +1 the defect can capture a hole from the valence-band top, which frees 4.87 eV. The atoms then move, by 2.4 amu^½ Å in mass-weighted distance, and give 0.82 eV to phonons, so the emission peaks at 4.04 eV. Of that relaxation, 0.34 eV is the correction for the cell's size, mostly for the ions' polarisation beyond it. The motion and its forces are only those within the cell. By the forces that set off that motion, the phonons' mean energy is 71 meV, and so the Huang–Rhys factor is 12. That makes the band 0.57 eV wide at half its height in the cold, and 0.61 eV at 300 K. The two states' parabolas cross 5.0 eV up, which is the classical barrier to capture without light. Any error in HSE06's gap passes into these energies.", "These further numbers aren't settled. By r²SCAN's own states, at +2, +1 and 0, without the trapped one, (+1/0) lies 0.32 eV inside the conduction band. A carrier in a wide orbital is counted from its band edge there, and moves with it from r²SCAN to HSE06. The energy of so spread an electron depends on the cell. At its one k-point, the perfect crystal's lowest empty level lies 0.29 eV above the conduction-band bottom.", "At a charge of +1 the electron is loosely trapped. In our tests such ones came out up to 1.1 eV deeper than in HSE06, so that charge's energy and levels aren't settled. Whether a charge more negative than +1 is stable isn't known, since that turns on an energy that this method can't give.", "These numbers aren't settled, and are only for information. With the Fermi level at the valence-band top, the formation energy came out at 1.00 eV at a charge of +1 and 6.30 eV or less at 0. A bound isn't a run's energy, but that of the next charge with a weakly bound carrier added. A localised carrier's energy is from an orbital of the distorted cell without it, and moves with its band edge from r²SCAN to HSE06. Counted from the valence-band top, the runs put the level (+2/+1) at 4.87 eV.", "O₂ is taken as no richer than at 1000 K and 1 bar, and all else is at 0 K. With the Fermi level less than 1.93 eV above the valence-band top its energy is below zero, so it would form until it had pushed the Fermi level back."]}, "run_times": {"this_property": ["Our DFT code, r²SCAN single point, 6 runs: from 6 s (20 atoms, 36 k-points) to 1.8 min (81 atoms, 1 k-point, spin-polarised, charged cell) on 4 vCPUs (Intel Xeon), summing to 5.8 min.", "Our DFT code, HSE06 single point with band energies (20 atoms, 24 k-points, bands at 7 k-points): 3.4 min on 16 vCPUs (Intel Xeon).", "Our DFT code, r²SCAN single point with band energies, 2 runs (20 atoms, 64 k-points): 8 s (bands at 4 k-points) and 36 s (bands at 14 k-points) on 4 vCPUs.", "Our DFT code, r²SCAN DFPT Γ-point phonons, permittivity and Born charges with their ground state (20 atoms, 36 k-points, further k-points of its own for the field's response): 36 s on 16 vCPUs (Intel Xeon).", "pydefect, finite-size charge corrections, 22 runs: 2 to 6 s each on 4 vCPUs, summing to 60 s.", "Its runs, timed or not, include those on the perfect crystal, and any on an element, but not those behind its hull of competing phases."]}}